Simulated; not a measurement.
{"formula": "TiGeVO6", "space_group": "P4_2nm", "property": "surface energy and band edges", "of": {"face": "(1 0 0)", "termination": "3 O, with TiGeV at 0.88 Å beneath it as cut"}, "method": {"name": "r²SCAN+U (U = 1.4 eV on Ti and 1 eV on V) on a slab, with HSE06 for the band edges that are marked so", "program": "dft", "known_error": "Magnets with a gap are untested, and on ten faces of other crystals ionisation energies were on average 0.8 eV too low in r²SCAN and 0.4 eV off in HSE06, and up to 1.7 and 1.1 too low. No slab in those tests had a U."}, "notes": ["The slab was started in the crystal's magnetic order, and no other was tried at the face.", "The band edges are the crystal's own, and leave out the face's states in the gap.", "The moments are sizes, for each element's outermost atoms, however deep those lie. Each is within a sphere whose radius is about 0.4 of its atom's shortest bond, so a change in that bond at the face changes the value by that alone.", "The cut breaks 5.1 Ge–O (1.89 Å), 5.1 Ti–O (1.96 Å) and 5.1 V–O (1.91 Å) bonds per nm², for the two new faces together.", "The slab is bare and stoichiometric. A learned potential (PET-OMat) chose its cut and starting positions, from which r²SCAN+U relaxed it, with its middle held. A reconstruction may have been missed.", "The remaining notes are on the crystal's structure and ground state.", "r²SCAN+U can choose the wrong magnetic order, or give one to a crystal that really has none.", "A U can give moments to a compound with one d electron that really has none, as it does the metal SrVO₃, and VO₂, whose ions really pair."], "caution": "Some of these results are doubtful; see the notes after them.", "structure": {"cell": {"a": 4.486, "c": 8.824}, "sites": [["Ti", "2a", 0, 0, 0], ["Ge", "2a", 0, 0, 0.3387], ["V", "2a", 0, 0, 0.6708], ["O", "4c", 0.1911, 0.1911, 0.5029], ["O", "4c", 0.1986, 0.1986, 0.1783], ["O", "4c", 0.2018, 0.2018, 0.8404]], "relaxed_in": "r²SCAN+U (U = 1.4 eV on Ti and 1 eV on V)", "starting_structure": "a calculated one from the Alexandria database", "slab": {"atoms": 90, "thickness_A": 22.4, "surface_cell": {"a": 4.49, "b": 8.82, "gamma": 90.0}}}, "values": {"surface_energy_J_per_m2": 1.07, "ionisation_energy_eV": 7.34, "electron_affinity_eV": 5.73, "ionisation_energy_hse06_eV": 8.36, "electron_affinity_hse06_eV": 5.33, "gap_at_face_eV": 0.84, "filled_surface_states_above_valence_top_eV": 0.78, "tensile_surface_stress_averaged_over_directions_N_per_m": 1.0, "outer_atoms_move_out_from_slab_middle_A": {"O": 0.06}, "moment_within_spheres_of_topmost_atoms_μB": {"V": 0.74}, "their_moment_within_spheres_in_the_crystal_μB": {"V": 0.81}}, "ground_state": {"method": "r²SCAN+U", "program": "dft", "energy_above_hull_meV_per_atom": 16, "magnetic_order": "antiferromagnetic"}, "notes_on_the_results": {"notes": ["Those differ slightly, which adds to the error of any difference between the runs, and can by itself fail a check.", "In HSE06 the crystal and the slab may have their open shells in different states, so its band edges are less sure.", "In the slab's middle, the orbitals that have a U started from the crystal's own filling. Near its faces they went on from a thinner slab's, which had started from that too. The free atoms were slightly shaken. Some or all of the outer V ions ended in another filling than the crystal's. The outer ions' other fillings weren't searched, and one may lie lower."]}, "run_times": {"this_property": ["The learned potential PET-OMat, first guess at the structure, which DFT may not use (18 atoms): 5 s on 4 vCPUs (AMD EPYC).", "The learned potential PET-OMat, screening and relaxations of candidate slabs, 6 runs: from 9 s (at most 96 atoms) to 4.6 min (at most 96 atoms, 10 faces) on 16 vCPUs, summing to 12 min.", "r²SCAN+U relaxation in a fixed cell, 12 runs (spin-polarised): from 32 s (18 atoms, 72 k-points, 6 steps) to 18 min (162 atoms, 9 k-points, cell with vacuum, 7 steps) on 16 vCPUs (Intel Xeon), summing to 60 min.", "r²SCAN+U single point, 4 runs (18 atoms, spin-polarised): from 31 s (72 k-points) to 91 s (105 k-points) on 4 vCPUs (Intel Xeon), summing to 4.0 min.", "r²SCAN+U single point, 15 runs (spin-polarised): from 31 s (18 atoms, 220 k-points) to 2.2 h (90 atoms, 78 k-points, cell with vacuum) on 16 vCPUs (Intel Xeon), summing to 3.3 h.", "r²SCAN+U single point with band energies, 3 runs (spin-polarised, cell with vacuum): from 9.8 min (108 atoms, 20 k-points, bands at 20 k-points) to 17 min (90 atoms, 28 k-points, bands at 35 k-points) on 16 vCPUs, summing to 37 min.", "r²SCAN+U single point with band energies (18 atoms, 75 k-points, bands at 1 k-point, spin-polarised): 45 s on 4 vCPUs (Intel Xeon).", "HSE06 single point with band energies (18 atoms, 75 k-points, bands at 3 k-points, spin-polarised): 57 s on 16 vCPUs (Intel Xeon).", "HSE06 single point, unfinished (72 atoms, 6 k-points, spin-polarised, cell with vacuum): 20 h on 16 vCPUs (Intel Xeon).", "HSE06 single point, unfinished (108 atoms, 4 k-points, spin-polarised, cell with vacuum): 10 h on 32 vCPUs (Intel Xeon).", "HSE06 single point (54 atoms, 8 k-points, spin-polarised, cell with vacuum): 2.6 h on 16 vCPUs (Intel Xeon).", "r²SCAN+U single point (90 atoms, 15 k-points, spin-polarised, cell with vacuum): 73 min on 16 vCPUs (Intel Xeon).", "Together these used 784 vCPU-hours.", "These runs were for 4 cuts of its faces together."]}}